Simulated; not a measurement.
{"formula": "Ba2Cu6P3", "space_group": "P-62m", "property": "relaxed structure and formation energy", "method": {"name": "r²SCAN", "program": "dft", "known_error": "On compounds other than oxides and halides in our tests, it missed measured formation enthalpies by 0.06 eV per atom and volumes by 1.6% on average. Its competing phases and elements may have used any of our builds. Put on one zero, their energies agreed within 0.13 meV per atom in nine of ten, but about one magnetic run in fifty ended in another state."}, "notes": ["A learned potential took the relaxation's first steps, and DFT finished it. No distortion of lower symmetry was looked for, except any that an order of spins or orbitals brings, so the crystal may be unstable against one.", "The hull is built from a list of measured and predicted phases of these elements, in the same method. Most of those were relaxed by a learned potential and then loosely by DFT, which in a few left the potential's cell as it was.", "In our tests the cohesive energies of 22 transition metals missed by 0.4 eV per atom on average, and a compound carries its elements' errors in proportion.", "The states at the Fermi level are averaged over about 0.1 eV.", "A label such as Cu1 counts that element's sites, in the structure's order.", "The formation energy is relative to bcc Ba, fcc Cu and black P (measured enthalpies usually start from red P or else from white P, which lies higher).", "Our list of phases has no other structure of this formula, so none was compared."], "values": {"formation_energy_eV_per_atom": -0.526, "energy_above_hull_meV_per_atom": 28, "cohesive_energy_eV_per_atom": 3.94, "band_gap_eV": 0.0, "states_at_fermi_level_per_eV_per_atom": 0.13, "unenhanced_sommerfeld_coefficient_mJ_per_K2_per_mol_of_atoms": 0.32, "density_g_per_cm3": 5.65, "volume_Å3_per_atom": 20.01, "magnetic_order": "none", "dimensions_of_bonding": 3, "is_polar": false, "nearest_neighbours_Å": {"Cu–P": 2.27, "Ba–Cu": 3.33}, "neighbours": {"Ba": "9 Cu (3 at 3.33 and 6 at 3.87 Å) and 6 P at 3.34 Å [BaP₆ trigonal prism]", "Cu1": "2 P at 2.35 Å, 6 Cu (4 at 2.56 and 2 at 2.58 Å) and 2 Ba at 3.33 Å", "Cu2": "2 P at 2.27 Å (167° apart), 6 Cu (4 at 2.56 and 2 at 2.70 Å) and 4 Ba at 3.87 Å [2 more Cu at 3.68 Å]", "P": "4 Cu (2 at 2.27 and 2 at 2.35 Å) and 4 Ba at 3.34 Å"}, "lowest_mixture_of_other_formulas": [{"formula": "BaCu4P2", "space_group": "Cmmm", "share_of_atoms": 0.636, "formation_energy_eV_per_atom": -0.491, "structure_is_from": "OQMD"}, {"formula": "BaCuP", "space_group": "P6_3/mmc", "share_of_atoms": 0.273, "formation_energy_eV_per_atom": -0.886, "structure_is_from": "the Materials Project"}, {"formula": "Cu", "share_of_atoms": 0.091}], "energy_above_that_mixture_meV_per_atom": 28}, "structure": {"cell": {"a": 7.847, "c": 4.127}, "sites": [["Ba", "2c", "1/3", "2/3", 0], ["Cu", "3f", 0.1895, 0, 0], ["Cu", "3g", 0.8016, 0, 0.5], ["P", "3g", 0.3316, 0, 0.5]], "relaxed_in": "r²SCAN", "before_relaxation": {"source": "a calculated one from the Alexandria database", "space_group": "P-62m", "cell": {"a": 7.87, "c": 4.157}, "sites": [["Ba", "2c", "1/3", "2/3", 0], ["Cu", "3f", 0.1914, 0, 0], ["Cu", "3g", 0.796, 0, 0.5], ["P", "3g", 0.3336, 0, 0.5]]}}, "notes_on_the_results": {"notes": ["Through its 6 P, Ba shares faces with 2 Ba, edges with 3 Ba, and corners with 6 Ba (Ba–P–Ba 133°). That count leaves out Cu.", "The relaxed crystal is itself among the listed phases, one from Alexandria.", "No lower state came from starting with parallel spins."]}, "run_times": {"relaxation_and_ground_state": ["The learned potential PET-MAD, first guess at the structure, which DFT may not use (11 atoms): 13 s on 4 vCPUs (AMD EPYC).", "r²SCAN single point, 5 runs (11 atoms): from 13 s (225 k-points, light settings) to 30 s (588 k-points) on 4 vCPUs (AMD EPYC), summing to 96 s.", "r²SCAN relaxation (11 atoms, 225 k-points, 5 steps): 12 s on 16 vCPUs (AMD EPYC).", "r²SCAN single point with band energies (11 atoms, 250 k-points, bands at 120 k-points): 16 s on 16 vCPUs (AMD EPYC).", "Together these used 15 vCPU-minutes."]}}